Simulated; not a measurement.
{"formula": "Ra2LuNpO6", "space_group": "Fm-3m", "property": "relaxed structure and formation energy", "method": {"name": "r²SCAN", "program": "dft", "known_error": "On compounds of Pa to Cm in our tests, with or without rVV10, it missed over 50 measured formation enthalpies by 0.07 to 0.08 eV per atom and 147 volumes by 2.2% on average."}, "notes": ["DFT took every step of the relaxation. No distortion of lower symmetry was looked for, except any that an order of spins or orbitals brings, so the crystal may be unstable against one.", "The values with spin–orbit coupling rest on a further run, with no atom moved and the spins started along c. All the others leave it out. With Pa to Cm we haven't tested the coupling's effect on the formation energy against measurement, and it can differ much between functionals and between programs.", "The hull is built from a list of measured and predicted phases of these elements, in the same method. Most of those were relaxed by a learned potential and then loosely by DFT, which in a few left the potential's cell as it was.", "In our tests the cohesive energies of Th to Cm missed by up to 1 eV per atom.", "The formation energy is relative to bcc Ra, hcp Lu (ferromagnetic in r²SCAN, unlike the real metal; the moments lower that metal by about 25 meV per Lu atom), α-Np and O₂ molecules.", "Our list of phases has no other structure of this formula, so none was compared.", "Nearly all the compounds of Ra from which the hull is built are copies of like elements' compounds, so a missing competing phase is likelier than usual.", "A partly filled 5f shell has several states in r²SCAN, and a calculation can end in one that is up to 0.1 eV per atom above the lowest, with another gap and another ranking of the magnetic orders.", "The moments on neptunium are the spins alone, without the orbital moment, which opposes the spin and is usually as large or larger. The real moments on neptunium, and their order, may be quite different, or they may vanish.", "Radium and neptunium have no stable isotopes, so this crystal is radioactive.", "Its gap is called direct or indirect in the zone of the magnetic cell, which is twice as large as the crystal's primitive cell and folds its bands. r²SCAN puts the filled 5f levels of neptunium too high and the empty ones too low, so the real gap may be much wider than r²SCAN's, as it was by 1.5 to 2 eV in our tests of three dioxides.", "With spin–orbit coupling a gap in r²SCAN is usually too narrow, so it needn't be nearer the real one than the gap without.", "r²SCAN can choose the wrong magnetic order, or give one to a crystal that really has none."], "caution": "Some of these results are doubtful; see the notes after them.", "structure": {"cell": {"a": 8.717}, "sites": [["Ra", "8c", 0.25, 0.25, 0.25], ["Lu", "4a", 0, 0, 0], ["Np", "4b", 0.5, 0.5, 0.5], ["O", "24e", 0.2537, 0, 0]], "relaxed_in": "r²SCAN", "before_relaxation": {"source": "a guess, made by putting other elements into another crystal's structure, with its cell estimated from like compounds, by learned potentials and a fit to DFT's volumes", "space_group": "Fm-3m", "cell": {"a": 8.701}, "sites": [["Ra", "8c", 0.25, 0.25, 0.25], ["Lu", "4a", 0, 0, 0], ["Np", "4b", 0.5, 0.5, 0.5], ["O", "24e", 0.2527, 0, 0]]}}, "values": {"formation_energy_eV_per_atom": -3.408, "energy_above_hull_meV_per_atom": 0, "cohesive_energy_eV_per_atom": 6.27, "band_gap_eV": 1.08, "gap_is_direct": true, "least_direct_gap_eV": 1.08, "density_g_per_cm3": 9.63, "volume_Å3_per_atom": 16.56, "magnetic_order": "antiferromagnetic", "kind_of_order_is_decided_in_this_method": true, "net_moment_μB_per_formula_unit": 0.0, "formation_energy_with_spin_orbit_eV_per_atom": -3.421, "band_gap_with_spin_orbit_eV": 0.91, "dimensions_of_bonding": 3, "is_polar": false, "nearest_neighbours_Å": {"Np–O": 2.15, "Lu–O": 2.21, "Ra–O": 3.08}, "neighbours": {"Ra": "12 O at 3.08 Å [RaO₁₂ cuboctahedron]", "Lu": "6 O at 2.21 Å [LuO₆ octahedron]", "Np": "6 O at 2.15 Å [NpO₆ octahedron]", "O": "1 Np at 2.15 Å, 1 Lu at 2.21 Å and 4 Ra at 3.08 Å"}, "shortest_distances_of_other_pairs_Å": {"Ra–Lu": 3.77, "Ra–Np": 3.77}, "lowest_mixture_of_other_formulas": [{"formula": "Ra3NpO6", "space_group": "C2/m", "share_of_atoms": 0.5, "formation_energy_eV_per_atom": -3.075, "structure_is_by_analogy": true}, {"formula": "Lu2O3", "space_group": "Ia-3", "share_of_atoms": 0.25, "formation_energy_eV_per_atom": -3.86, "structure_is_from": "the Materials Project"}, {"formula": "RaNpO3", "space_group": "Pnma", "share_of_atoms": 0.25, "formation_energy_eV_per_atom": -3.373, "structure_is_by_analogy": true}], "energy_above_that_mixture_meV_per_atom": -62}, "notes_on_the_results": {"notes": ["Through its 12 O, Ra shares faces with 6 Ra, 4 Lu and 4 Np, and corners with 12 Ra. Through its 6 O, Lu shares faces with 8 Ra, and corners with 6 Np. Through its 6 O, Np shares faces with 8 Ra, and corners with 6 Lu.", "The relaxed crystal is itself among the listed phases, one built by analogy with a form of Ba₂LuUO₆.", "In its magnetic order, a distortion strains the crystal by up to 0.4% and shifts atoms by up to 0.01 Å, which is averaged out in the structure that is given."]}, "run_times": {"relaxation_and_ground_state": ["r²SCAN single point, 15 runs: from 11 s (10 atoms, 5×5×5 k-mesh, light settings) to 56 s (20 atoms, 64 k-points, spin-polarised, light settings) on 4 vCPUs (Intel Xeon), summing to 7.2 min.", "r²SCAN single point, 4 runs (20 atoms, spin-polarised): from 12 s (108 k-points) to 40 s (64 k-points, light settings) on 16 vCPUs, summing to 89 s.", "r²SCAN relaxation, 3 runs (spin-polarised): from 33 s (10 atoms, 6×6×6 k-mesh, 5 steps) to 58 s (10 atoms, 5×5×5 k-mesh, 9 steps) on 16 vCPUs (Intel Xeon), summing to 2.3 min.", "r²SCAN single point with band energies, 2 runs (20 atoms, 108 k-points, spin-polarised): 24 s (bands at 40 k-points) and 27 s (bands at 19 k-points) on 16 vCPUs (Intel Xeon).", "r²SCAN single point with band energies (20 atoms, 25 k-points, bands at 7 k-points, spin-polarised): 63 s on 4 vCPUs (Intel Xeon).", "r²SCAN+SOC single point with band energies, 2 runs (20 atoms, 25 k-points): 3.4 min (bands at 7 k-points) and 13 min (with a search for the band edges over many further k-points) on 16 vCPUs (Intel Xeon).", "Together these used 6.1 vCPU-hours."]}}